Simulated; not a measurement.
{"step": "SiH3CH3* → SiH2CH3* + H*", "face": "ZrSi₂(021)", "about": "Part of a network of reactions for the thermal atomic layer deposition of ZrSi2 on itself. The slab was cut from the crystal at rev-vdW-DF2's lattice (a = 3.698, b = 14.789, c = 3.674 Å), and is 8.9 Å thick, with its lowest 56% of atoms held and Si outermost. In rev-vdW-DF2 it had the lowest surface energy, by only 2.8%, of 36 endings of 9 low-index faces that aren't polar, each in its smallest cell, at chemical potentials midway between those of the film's equilibria with its two neighbouring solids. In rev-vdW-DF2's tests of this slab with Cl, CO and an adatom, a finer k-mesh than the energies' moved an energy of adsorption by up to 0.02 eV (1.3%), a wider cell (where the site was the same) by 0.03 eV (2.3%), and more held layers by 0.10 eV (7.1%), where the percentages are of those energies' mean size. By rev-vdW-DF2's static energies this ending would take up more Si even at the film's Si-poor limit, so a lone fragment here binds to a face that would probably be partly covered.", "method": "Plane-wave PAW DFT in our DFT code. rev-vdW-DF2 made the structures and vibrations, from starts that learned potentials proposed, and r²SCAN+rVV10, optB88-vdW and RPBE are single points on those structures. optB88-vdW is close kin to rev-vdW-DF2, so their agreement shows little, and RPBE has no dispersion, so it binds large fragments too weakly. A star marks what is adsorbed. Each fragment is alone in its cell on a clean face, where a film that grows is crowded and rough. Energies are electronic, with no zero-point energy unless they say so. The slab is Zr18Si36, with its lowest 30 atoms held, in a cell of 0.92 nm² by 27.5 Å, with a dipole correction. Its k-mesh is 2×2 shifted for structures and 3×3 for energies, which are extrapolated from a Gaussian smearing of 0.2 eV. Each energy had a search for lower electronic states. rev-vdW-DF2's also tested for a magnet, and the other methods have spin only where it found one. Wavenumbers are with the slab held still, so by the reduced mass the stretch of a bond to one of its atoms is too low, by up to about half where that atom is much the lighter. Reactants and products are each at their lowest found, and apart, from runs that aren't among those timed here. For a metal complex that any cycle doses, a whole silane, H2, O2, O3 and N2O, that is only among the forms in which it lands from the gas. Free molecules and solids were relaxed in rev-vdW-DF2 too, in cells and meshes of their own, and each method has one cutoff for them and the slab. Atoms count as bonded within 1.22 times the sum of their covalent radii plus 0.1 Å, and hollows of different stacking aren't told apart.", "search": "The learned potential PET-MAD began 18 scans and 40 guesses with the bonds half made, and refined the lowest, which it also tried at 24 other places. Another learned potential climbed from 32 copies of the lowest tops. DFT tried 3 of the lowest paths, and a lower one may exist. Moves between sites and conformers are taken to be faster than the step. One calculator jumped between all these structures, which is the likely cause of any warning on its trajectory's energy.", "known_errors": ["Against 15 barriers of small molecules on Ru, Rh, Ir and NiAl, derived from measurements (three are those of functionals that match molecular beams, one of them RPBE), the mean absolute error was 0.41 eV (46% of the mean size) in rev-vdW-DF2, 0.50 (55%) in r²SCAN+rVV10, 0.35 (39%) in optB88-vdW and 0.16 (18%) in RPBE. On average rev-vdW-DF2 put the 7 from the gas 0.56 eV (77%) too low, the 5 splittings on the surface 0.29 eV (31%) too low and the 3 recombinations 0.28 eV (22%) too high. In rev-vdW-DF2, 29 differences between them of over 0.2 eV (0.87 on average) were 58% off, and 86% had the right sign. So rev-vdW-DF2 missed our pass mark (0.2 eV and 25%, with differences under 50% off and 85% right in sign). RPBE met it. Trends between faces are barely tested. No measured case had a halogen, a precursor or a large ligand, or was on Mo or a silicide.", "A random 162 steps were searched again on PET-MAD alone, about three times as hard and from another seed. In rev-vdW-DF2 its top was over 0.1 eV lower (about 14% of a typical barrier) in 24, and that much higher in 11. Only 10 of the lower ones were converged saddles that lead to the products, and those were at most 0.5 eV lower.", "As a test of the program alone, VASP made r²SCAN+rVV10 single points on the same structures for 1099 steps of smaller fragments without spin. Its barriers differed from our DFT code's by a mean 0.004 eV (0.6% of their mean size), and by at most 0.03."], "outcome": "The top is a saddle that was converged on DFT's forces, with a negative curvature along its mode. DFT relaxations from its two sides gave the structures before and after it. Those could stop at 0.05 eV/Å, so either may be a shelf and no true minimum. It's the highest point of a path of several stages, not all of which DFT followed. The reactants are still whole on both sides of this saddle, so it only changes how they're bound. A further search went on from there towards the products, and its top lies 0.10 eV lower in rev-vdW-DF2.", "top_above_the_reactants_eV": {"rev-vdW-DF2": 0.22, "r²SCAN+rVV10": 0.24, "optB88-vdW": 0.27, "RPBE": 0.31, "range": "0.09 eV, 35% of their mean size (0.05 eV without RPBE)"}, "top_above_the_free_molecule_eV": {"rev-vdW-DF2": -0.25, "r²SCAN+rVV10": -0.23, "optB88-vdW": -0.23, "RPBE": 0.44, "range": "0.69 eV, 240% of their mean size (0.02 eV without RPBE)", "signs": "differ, but only by RPBE's"}, "reaction_energy_eV": {"rev-vdW-DF2": -1.34, "r²SCAN+rVV10": -1.53, "optB88-vdW": -1.25, "RPBE": -1.2, "range": "0.33 eV, 25% of their mean size (0.28 eV without RPBE)", "signs": "agree"}, "rates": {"about": "By transition-state theory, at kT/h over the highest in free energy of the top and the two sides, with no tunnelling, diffusion or count of equivalent paths. Where two fragments meet, a constant is per site, and is to be multiplied by both coverages. The adsorbate's atoms vibrate harmonically on a rigid slab, with imaginary modes and those under 50 cm⁻¹ raised to that, which understates the entropy of what is loosely bound.", "°C": [200, 300, 400], "forward": {"rev-vdW-DF2_zero_point_change_to_the_top_eV": -0.02, "rev-vdW-DF2_prefactor_over_the_top_at_300_°C_per_s": "1.7e+12", "log10_rate_constant_per_s": {"rev-vdW-DF2": [10.1, 10.5, 10.8], "r²SCAN+rVV10": [10.0, 10.4, 10.6], "optB88-vdW": [9.6, 10.1, 10.4], "RPBE": [9.2, 9.7, 10.1], "range": [0.9, 0.8, 0.7], "range_without_RPBE": [0.5, 0.4, 0.4]}}, "backward": {"rev-vdW-DF2_zero_point_change_to_the_top_eV": 0.0, "rev-vdW-DF2_prefactor_over_the_top_at_300_°C_per_s": "2.3e+13", "log10_rate_constant_per_s": {"rev-vdW-DF2": [-3.3, -0.3, 1.7], "r²SCAN+rVV10": [-5.5, -2.2, 0.2], "optB88-vdW": [-2.8, 0.0, 2.0], "RPBE": [-2.8, 0.1, 2.1], "range": [2.7, 2.3, 1.9], "range_without_RPBE": [2.7, 2.2, 1.8]}}, "from_the_gas": {"about": "Of an ideal gas that is trapped at every collision, and then either leaves or takes this step, on 15 sites a nm².", "collisions_per_site_and_s_at_10_Pa": [12000.0, 11000.0, 10000.0], "log10_chance_per_collision": {"rev-vdW-DF2": [-1.0, -1.3, -1.4], "r²SCAN+rVV10": [-1.1, -1.4, -1.6], "optB88-vdW": [-1.1, -1.4, -1.6], "RPBE": [-8.2, -7.3, -6.6], "range": [7.2, 6.0, 5.2], "range_without_RPBE": [0.1, 0.1, 0.2]}}}, "in_rev-vdW-DF2": {"apart": {"SiH3CH3*": "H to 1 Zr", "SiH2CH3*": "Si to 1 Si and 1 Zr; H to 1 Zr", "H*": "H to 1 Si and 1 Zr"}, "along_the_path": {"before": {"eV_against_the_top_on_the_structures_mesh": -0.2, "parting_Si5–H8_Å": 1.53, "bonded": "Si to 1 Zr; H to 1 Zr"}, "top": {"eV_against_the_top_on_the_structures_mesh": 0.0, "parting_Si5–H8_Å": 1.53, "bonded": "Si to 1 Zr; H to 1 Zr"}, "after": {"eV_against_the_top_on_the_structures_mesh": -0.17, "parting_Si5–H8_Å": 1.64, "bonded": "Si to 1 Si and 2 Zr; H to 1 Zr (×2)"}}, "at_the_top": {"bonds_to_the_slab_Å": {"Si5–Zr(s)": [3.27], "H8–Zr(s)": [2.15]}, "own_bonds_Å": {"C1–H2": 1.1, "C1–H3": 1.1, "C1–H4": 1.1, "C1–Si5": 1.88, "Si5–H6": 1.53, "Si5–H7": 1.5, "Si5–H8": 1.53}, "bader_charge_e": -0.09, "bader_charges_e": {"C1": -0.73, "H2": 0.03, "H3": 0.03, "H4": 0.03, "Si5": 2.59, "H6": -0.68, "H7": -0.65, "H8": -0.7}, "work_function_eV": {"clean": 4.95, "with_it": 4.24}, "d_band_centre_of_the_bonded_atoms_when_clean_eV": 1.3, "largest_move_of_a_slab_atom_Å": 0.16, "wavenumbers_cm-1": "66i 54 55 82 113 183 446 519 574 676 748 805 846 897 1000 1237 1398 1404 1851 1901 2123 2943 3020 3035", "structure_Å": "C1 0.00 0.00 3.18; H2 -0.38 0.96 2.80; H3 -0.85 -0.56 3.61; H4 0.72 0.20 3.99; Si5 0.87 -1.04 1.88; H6 1.83 -0.21 1.03; H7 1.75 -2.05 2.55; H8 -0.16 -1.91 1.15; Zr(s) -0.38 -1.98 -0.99"}}, "notes": ["SiH3CH3* is taken as it lands from the gas, with no full bond from its Si to the slab. A form with one may be much lower, and may be the one in which it lands on another face.", "In RPBE the reactant lies above the free molecule at this structure, so that method's rates here mean little."], "run_times": ["a search for a fragment's poses with the learned potential PET-MAD (62 atoms): 259 s on 16 vCPUs (Intel Xeon).", "a search for a step's saddles with the learned potential PET-MAD, 2 runs (62 atoms): 330 to 502 s each on 16 vCPUs (AMD EPYC, Intel Xeon).", "rev-vdW-DF2 search for a saddle and its ends in our DFT code, with the learned potential PET-MAD choosing the steps, 3 runs (62 atoms): 284 to 445 s each on 16 vCPUs (AMD EPYC, Intel Xeon).", "rev-vdW-DF2 relaxation of a slab in our DFT code (54 atoms): 18 s on 16 vCPUs (AMD EPYC).", "rev-vdW-DF2 single point on a slab in our DFT code, with a search for lower electronic states, 3 runs (54 to 62 atoms): 10 to 330 s each on 16 vCPUs (AMD EPYC, Intel Xeon).", "r²SCAN+rVV10 single point on a slab in our DFT code, with a search for lower electronic states, 2 runs (54 to 62 atoms): 108 to 227 s each on 16 vCPUs (Intel Xeon).", "optB88-vdW single point on a slab in our DFT code, with a search for lower electronic states, 2 runs (54 to 62 atoms): 41 to 75 s each on 16 vCPUs (Intel Xeon).", "RPBE single point on a slab in our DFT code, with a search for lower electronic states, 2 runs (54 to 62 atoms): 36 to 42 s each on 16 vCPUs (Intel Xeon).", "searches for saddles and their ends with a learned potential, and not DFT (62 atoms): 18 s on one shared H100.", "rev-vdW-DF2 force constants of an adsorbate by finite differences in our DFT code, 2 runs (62 atoms): 197 to 592 s each on 16 vCPUs (Intel Xeon)."]}